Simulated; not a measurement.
{"material": "amorphous Zr₆₆Sr₁₈Al₁₆ oxide", "nominal_atomic_percent": {"Al": 5.84, "O": 63.5, "Sr": 6.57, "Zr": 24.09}, "how_its_cells_were_made": "The learned potential PET-MAD-S 1.6 cooled 6 melts of about 101 atoms (starting temperature 3800 to 4300 K) at 83 to 95 K/ps, with its pressure corrected to DFT's, to 45% of their starting temperature, and then to 300 K in a few ps. VASP, in r²SCAN+rVV10 without spin, then relaxed each glass's atoms and volume at 0 K. Springs kept the hot anions from pairing. So fast a quench leaves more disorder than a real glass has, and the composition may really crystallise or unmix.", "cell": "Number 1 of 6. One cell's values scatter about the glass's.", "atoms_in_the_cell": {"Al": 6, "O": 64, "Sr": 7, "Zr": 24}, "structure": {"method": "A learned potential's quench, last relaxed in r²SCAN+rVV10 by our DFT code.", "cubic_cell_side_angstrom": 11.152, "positions_angstrom": {"Al": [[3.09, 3.69, 11.13], [6.38, 4.28, 0.53], [6.02, 3.05, 4.88], [4.04, 3.33, 2.64], [7.67, 4.08, 8.94], [8.42, 9.88, 10.89]], "O": [[7.15, 4.84, 7.45], [9.77, 6.49, 6.85], [8.9, 4.94, 9.78], [7.66, 8.28, 10.71], [6.38, 10.5, 4.9], [1.19, 3.4, 11.09], [8.76, 7.21, 2.46], [0.36, 7.31, 2.95], [2.8, 2.62, 1.53], [10.01, 9.72, 0.6], [5.4, 2.47, 3.35], [2.89, 8.63, 10.14], [5.07, 8.3, 5.81], [7.73, 2.57, 5.03], [2.88, 2.9, 4.08], [7.61, 0.2, 10.36], [8.36, 0.93, 3.22], [0.08, 3.83, 8.55], [1.45, 10.84, 9.22], [7.28, 7.82, 8.15], [2.32, 8.71, 7.66], [5.28, 9.47, 8.28], [10.92, 1.0, 1.31], [2.89, 5.57, 11.08], [4.55, 6.62, 9.14], [8.73, 9.7, 5.82], [1.07, 6.22, 5.39], [5.66, 7.76, 3.03], [4.19, 10.96, 10.43], [3.43, 11.04, 4.69], [9.73, 1.02, 6.63], [4.68, 3.99, 0.99], [6.29, 3.93, 9.98], [4.93, 2.63, 6.19], [7.77, 9.92, 1.58], [9.07, 4.87, 3.78], [7.38, 7.13, 5.43], [7.41, 3.22, 1.5], [10.7, 2.32, 3.72], [9.69, 9.97, 9.32], [3.58, 3.14, 9.55], [1.28, 1.14, 6.27], [1.45, 3.73, 6.11], [9.95, 4.04, 6.26], [5.16, 8.18, 0.4], [10.58, 6.24, 0.37], [4.68, 10.37, 2.21], [0.98, 4.64, 2.88], [7.91, 2.42, 8.53], [7.26, 0.0, 7.35], [3.79, 5.88, 5.54], [1.64, 10.13, 1.27], [10.12, 3.79, 1.43], [6.38, 4.78, 4.82], [3.58, 0.71, 7.61], [2.91, 7.84, 1.72], [10.5, 1.32, 9.76], [6.35, 6.0, 0.99], [0.44, 6.26, 9.2], [3.19, 8.29, 4.15], [3.92, 5.21, 3.05], [1.03, 8.79, 5.26], [10.8, 9.95, 3.52], [2.37, 6.01, 7.62]], "Sr": [[1.63, 2.1, 8.74], [9.84, 7.9, 4.75], [6.34, 0.86, 1.56], [0.2, 10.2, 6.98], [4.6, 4.63, 7.79], [9.41, 7.36, 9.24], [5.55, 1.51, 8.96]], "Zr": [[2.45, 6.82, 9.44], [2.25, 4.84, 4.48], [10.97, 2.44, 5.7], [5.83, 8.04, 9.55], [8.83, 0.75, 8.73], [4.74, 9.68, 4.07], [0.32, 5.32, 7.22], [3.22, 1.51, 5.69], [0.78, 2.78, 1.93], [10.75, 4.57, 10.39], [6.85, 9.03, 6.65], [10.35, 5.84, 2.24], [2.52, 7.62, 6.0], [8.73, 3.06, 2.99], [8.01, 0.46, 5.51], [5.49, 6.57, 4.65], [7.16, 7.89, 1.59], [0.15, 10.91, 10.73], [3.53, 9.64, 0.7], [9.68, 10.84, 2.3], [1.45, 8.86, 3.1], [8.28, 5.22, 5.9], [3.34, 10.19, 8.69], [4.21, 6.38, 1.33]]}}, "density": {"method": "The volume that VASP's r²SCAN+rVV10 gave after the learned potential's quench.", "known_error": "It was 4% from the measured density (root mean square) in 45 oxide glasses and dense films.", "g_per_cm3": 4.77}, "thermal_conductivity": {"method": "Calculated by the harmonic theory of Allen and Feldman, in r²SCAN+rVV10 without spin, by our plane-wave PAW DFT code. That relaxed the cell's atoms again at its volume, to 0.003 eV/Å, and found its force constants by perturbation theory, at 500 eV and Γ. They were interpolated to 4×4×4 wavevectors, with the long-ranged forces of the Born charges. A mode's diffusivity sums its couplings to the others by the heat flux, and we gave that sum's delta function a Gaussian's standard deviation of 1.1 meV, which is four spacings of the lower half of the modes. The modes have Bose–Einstein statistics, and the structure is frozen at every temperature. Anharmonicity, the long free paths of sound waves, any electrons' heat and a film's interfaces are left out.", "known_error": "It usually reads low, and it failed its check on films. For about 55 bulk oxide glasses at room temperature, it gave a median 0.8 of the measured value, and 0.65 to 1.1 for eight in ten. About a quarter of those were measured as diffusivities, which we multiplied by our own heat capacities. For 19 oxide and nitride films the median was 0.8 too, but that range was 0.5 to 1.6, and it predicted the changes between one laboratory's films no better than assuming none. In–Zn and In–Ga–Zn oxides read 0.45 to 0.75, and no oxide of Hf or Zr could be checked. Other temperatures are nearly unchecked, and the cold values can be much lower still, as Si₃N₄'s was at 100 K.", "at_300_k_w_per_m_k": 0.889, "along_x_y_and_z_at_300_k_w_per_m_k": [0.912, 0.812, 0.943], "by_temperature_w_per_m_k": {"100 K": 0.442, "150 K": 0.617, "200 K": 0.741, "250 K": 0.828, "300 K": 0.889, "400 K": 0.965, "500 K": 1.01, "600 K": 1.03}}, "dielectric_response": {"method": "Perturbation theory in r²SCAN+rVV10 by our DFT code, on a shifted 2×2×2 mesh, with the ions' part from the harmonic modes at Γ. One soft mode can dominate that part in a cell.", "known_error": "These weren't themselves checked against measurements. In 356 oxide cells both constants were a median 2% above those of a method in VASP, whose static constant erred by about 25% against measured oxides. That one was 1.6 to 1.8 times too high for five of nine films with much La or Zr, and only 0.4 to 0.6 of the four highest measured constants, those of Nb₂O₅, SrTa₂O₆, LaLuO₃ and a bismuth borate.", "electronic_dielectric_constant": 3.93, "static_dielectric_constant": 17.5, "mean_born_charges_e": {"Al": 2.82, "O": -2.37, "Sr": 2.61, "Zr": 4.87}}, "run_times": ["r²SCAN+rVV10 relaxation, perturbation theory with a field and Allen–Feldman sums in our DFT code (101 atoms): 592 s on 16 vCPUs (AMD EPYC)."]}